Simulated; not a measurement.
{"material": "Pn-3m SiC₂N₄(110), distorted by relaxation, on Pm-3m FeCo(110)", "what": "A dielectric film's permittivity, and the inverse capacitance of its ideal interface, calculated in r²SCAN+rVV10", "check_against_measurements": "The interface capacitance from this method failed its check against measurements, so it is only an ideal, abrupt interface's and shouldn't be taken for a real device's. On six measured capacitors it did worse than guessing, being about 60 m²/F too low for two of amorphous Al₂O₃, for which sapphire stood in, and from 7 too low to 9 too high for the others. The permittivities were far better than guessing, but also missed the bars that were set beforehand: the static one through a few crystals with soft modes, and the electronic one narrowly.", "cell": {"method": "Both lattices are from r²SCAN+rVV10 in VASP, and the electrode is strained to fit the film. This is the pair's smallest fit, whose faces needn't be those that would grow. The learned potential PET-MAD, with D3's dispersion, relaxed 32 placings and chose the endings and how the two lie. The potential has no spin, so it held the electrode rigid, with stand-ins for any Fe or Co. r²SCAN+rVV10 in our DFT code then relaxed the stack to 0.01 eV/Å, within any symmetry that it nearly had, and with the electrode's last 3 Å held where that potential left it. In DFT the electrode started as a ferromagnet. It wasn't searched for unstable modes, and nothing tests whether the two would react.", "film": {"bulk_lattice_lengths_A": [6.639, 6.639, 6.639], "atoms": 70, "thickness_between_outer_atoms_A": 18.1, "plane_at_the_interface_before_relaxing": "1 N"}, "electrode": {"bulk_lattice_lengths_A": [2.828, 2.828, 2.828], "atoms": 60, "thickness_between_outer_atoms_A": 8.3, "plane_at_the_interface_before_relaxing": "6 Fe and 6 Co", "strain_in_the_plane": "−4.2% and −4.2%"}, "shortest_distance_across": "2.00 Å, from the electrode's Fe to the film's N"}, "warnings": ["Some of these results are doubtful; see the notes after them."], "with_frozen_ions": {"method": "r²SCAN+rVV10, with electrons and then holes drawn in by a charged sheet over the film. The ions are frozen.", "program": "our DFT code", "no_value": "The gate changed the filling of the film's own levels by more than our limit, which is 2% of the added carriers, with both electrons and holes. That says nothing of a real stack's leakage, since this functional's gaps are too narrow and the levels may belong to the film's cut faces."}, "bulk_crystal": {"method": "The dielectric response of the film's bulk crystal in r²SCAN+rVV10, along the film's normal, at 0 K and in a fixed cell", "program": "our DFT code", "known_error": "Against measurements, the electronic value was 5% too high on average (41 crystals). The static one was a median of 5% off (43), but up to 60% too high where a mode is soft, and over three times too high in rutile.", "why_null": "The crystal has an unstable mode at 0 K, and so no static permittivity.", "pressure_at_this_lattice_GPa": -0.1, "static_permittivity": null, "electronic_permittivity": 2.49}, "structure": {"about": "As relaxed above. The first 70 atoms are the film's.", "cell_in_the_plane_A": [[6.639, 0.0], [0.0, 9.39]], "symbols": "N C N Si Si C C N N N N N N C C N N Si Si C C N N N N N N C C N N Si Si C C N N N N N N C C N N Si Si C C N N N N N N C C N N Si Si C C N N N N N C N Fe Co Fe Co Fe Co Fe Co Fe Co Fe Co Fe Co Fe Co Fe Co Fe Co Fe Co Fe Co Fe Co Fe Co Fe Co Fe Co Fe Co Fe Co Fe Co Fe Co Fe Co Fe Co Fe Co Fe Co Fe Co Fe Co Fe Co Fe Co Fe Co Fe Co", "positions_A": "1.04 2.31 33.02; 0.41 1.38 33.40; -0.26 0.37 33.83; 5.28 -0.35 32.86; 3.19 4.45 31.69; 3.75 1.76 32.02; 4.28 6.49 33.12; 3.59 2.86 31.51; 3.93 0.64 32.39; 3.95 5.35 32.85; 4.62 7.59 33.46; 1.57 4.88 31.46; -0.69 -0.79 31.29; 0.63 4.30 30.99; 0.32 -0.57 30.69; -0.34 3.77 30.48; 1.34 -0.33 30.06; -1.45 4.08 29.28; 2.42 -0.65 28.86; 3.53 6.16 29.58; 4.10 1.59 28.73; 3.17 7.20 29.18; 3.89 5.04 30.04; 3.68 0.46 28.79; 4.58 2.69 28.57; 1.69 -0.80 27.34; -0.86 5.10 28.06; 0.58 -0.56 26.89; 0.12 5.13 27.34; -0.51 -0.35 26.45; 1.08 5.26 26.64; -1.51 0.08 25.14; 2.13 4.83 25.37; 3.44 2.33 25.59; 3.79 7.04 25.03; 2.71 3.29 25.68; 4.13 1.35 25.59; 3.41 5.93 25.33; 4.20 8.12 24.70; 1.29 4.87 23.90; -0.55 0.52 23.83; 0.71 5.58 23.11; 0.57 0.88 23.54; 0.15 6.28 22.30; 1.69 1.23 23.25; -1.15 6.28 21.21; 2.61 1.72 21.91; 4.12 8.79 21.27; 4.02 4.03 22.04; 3.43 9.78 21.32; 4.82 7.82 21.15; 3.69 2.93 22.40; 4.33 5.16 21.75; 1.55 11.77 20.75; -0.59 5.85 19.67; 0.47 2.17 20.26; 0.45 5.89 19.03; -0.63 2.02 19.77; 1.43 5.89 18.33; 5.72 1.48 18.17; 3.14 6.00 18.34; 4.48 3.77 17.37; 4.10 8.58 17.94; 3.75 4.74 17.35; 5.20 2.81 17.25; 3.60 7.50 17.69; 4.52 9.68 18.16; 0.57 0.86 17.64; 1.19 0.60 16.63; 1.89 0.27 15.68; 1.04 8.51 6.00; 3.25 7.73 6.00; 2.14 6.95 8.09; 2.14 9.29 8.09; 1.04 8.51 10.14; 3.25 7.73 10.14; 2.15 6.95 12.20; 2.14 9.29 12.20; 0.99 8.46 14.29; 3.27 7.70 14.15; 1.04 3.82 6.00; 3.25 3.03 6.00; 2.14 2.25 8.09; 2.14 4.60 8.09; 1.04 3.82 10.14; 3.25 3.03 10.13; 2.14 2.25 12.18; 2.14 4.60 12.17; 1.04 3.81 14.26; 3.25 3.05 14.08; 3.25 0.69 6.00; 5.46 9.29 6.00; 4.36 8.51 8.09; 4.36 1.47 8.09; 3.25 0.69 10.14; 5.46 9.29 10.14; 4.35 8.51 12.19; 4.35 1.47 12.19; 3.30 0.73 14.34; 5.46 9.29 14.10; 3.25 5.38 6.00; 5.46 4.60 6.00; 4.36 3.82 8.09; 4.36 6.16 8.09; 3.25 5.38 10.14; 5.46 4.60 10.13; 4.36 3.82 12.17; 4.35 6.16 12.18; 3.25 5.37 14.31; 5.47 4.61 14.10; 5.46 2.25 6.00; 1.04 1.47 6.00; 6.57 0.69 8.09; 6.57 3.03 8.09; 5.46 2.25 10.14; 1.04 1.47 10.13; 6.57 0.69 12.19; 6.57 3.03 12.18; 5.46 2.26 14.31; 1.02 1.48 14.14; 5.46 6.95 6.00; 1.04 6.16 6.00; 6.57 5.38 8.09; 6.57 7.73 8.09; 5.46 6.95 10.14; 1.04 6.16 10.13; 6.57 5.38 12.18; 6.58 7.73 12.18; 5.47 6.94 14.27; 1.03 6.15 14.12"}, "notes_on_the_results": {"warnings": ["In the film's middle, bonds have changed by 0.01 Å rms and the spacing by −20.1%. So it is no longer quite the named crystal."]}, "run_times": ["structure search with the learned potential PET-MAD and D3 (130 atoms): 545 s on 16 vCPUs (Intel Xeon).", "r²SCAN+rVV10 relaxation of the stack in our DFT code (130 atoms): 4,380 s on 32 vCPUs (AMD EPYC).", "r²SCAN+rVV10 gating of the stack with frozen ions in our DFT code, 2 runs (130 atoms): 1,214 to 1,293 s each on 32 vCPUs (AMD EPYC).", "r²SCAN+rVV10 dielectric response of the bulk crystal in our DFT code (14 atoms): 50 s on 16 vCPUs (AMD EPYC)."]}